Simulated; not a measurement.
{"formula": "HfFe2Si2", "space_group": "Pbcm", "property": "magnetocrystalline anisotropy and orbital moments", "method": {"name": "r²SCAN with spin–orbit coupling, in the projected form, by second variation, summed by tetrahedra, without the spins' canting", "program": "dft", "known_error": "On 20 ferromagnetic metals in our tests, given their measured structures and orders, it had the measured easy direction for 16 and the anisotropy constant within a factor of two for 10, but another order can reverse its sign. r²SCAN has no unique form for spins that can tilt. On 60 random magnets with small cells, in the DFT code but with smearing, older PAW data and coarser k-meshes, the spin–orbit part in its multicollinear form, which we trust less, differed from the projected form's by a median of 21%, and had the other sign for 6."}, "notes": ["In the calculated order, spins are parallel out to 2.50 Å, and opposed in all of the Fe2–Fe2 pairs at 2.99 Å and in none of the Fe1–Fe2 pairs at 3.04 Å. An element's sites are numbered as they come in the structure. The real crystal's pattern can be another.", "With so heavy an element, second variation can be a third off a self-consistent result.", "The anisotropy is for 0 K, and includes the dipolar energy. We haven't tested the orbital moments against measurements.", "The remaining notes are on the crystal's structure and ground state.", "r²SCAN can give a metal moments that are too large, or that the real one lacks, and can choose the wrong order."], "structure": {"cell": {"a": 7.42, "b": 7.1, "c": 4.992}, "sites": [["Hf", "4d", 0.2476, 0.1005, 0.25], ["Fe", "4c", 0.6135, 0.25, 0], ["Fe", "4d", 0.1103, 0.4865, 0.25], ["Si", "4c", 0.9425, 0.25, 0], ["Si", "4d", 0.4162, 0.4501, 0.25]], "relaxed_in": "r²SCAN", "starting_structure": "a calculated one from the Materials Project"}, "values": {"anisotropy_constant_MJ_per_m3": 0.59, "anisotropy_energy_meV_per_magnetic_atom": 0.12, "easy_axis": "c", "hard_axis": "a", "direction_is_clear_of_the_k_point_error": true, "orbital_moments_μB": {"spins along c": {"Hf": 0.001, "Fe1": 0.063, "Fe2": 0.041}, "spins along b": {"Hf": 0.002, "Fe1": 0.066, "Fe2": 0.055}}}, "ground_state": {"method": "r²SCAN", "program": "dft", "energy_above_hull_meV_per_atom": 0, "magnetic_order": "antiferromagnetic"}, "notes_on_the_results": {"notes": ["Spin–orbit coupling is added to the collinear state by second variation. In r²SCAN the spin moments within atomic spheres are Hf ±0.05, Fe1 ±2.12, Fe2 ±1.31 μB.", "The easiest direction is c. Spins along b cost 0.120 meV per magnetic atom more, and along a, the hardest, 0.290. The barrier between the first two is K = 0.59 MJ/m³, to within about 0.09 from the k-points and how they are summed.", "In meV per magnetic atom, the energy along b less that along c is made of +0.084 from spin–orbit coupling in second variation with smearing, +0.010 from removing the smearing and +0.026 from the dipolar fields between the atoms (without a sample's shape). Half the change in each element's spin–orbit energy is Hf +0.095, Fe −0.023, Si +0.009. That splits what two elements cause together equally between them, and would add up to the first part if second order were exact.", "Orbital moments are means over a site's atoms, projected on orthogonalised (Löwdin) atomic orbitals, in second variation, and positive where parallel to the atom's spin.", "The dipolar part is summed over the spin density of the run without spin–orbit coupling. It leaves out each atom's field on itself, taking an atom to be all the points that lie nearest to it.", "In its projected form, r²SCAN sees the spin density only along the direction that is being tested, so a tilt of the spins away from that direction has no exchange field. Symmetry lets the spins cant when they lie along some of these directions. The projected form leaves out the energy of that canting, which can exceed the whole anisotropy, and reverse its sign.", "The finest k-mesh has 4,860 points. The directions' energies are summed on it by tetrahedra, which have no smearing but converge more slowly with the k-mesh. The density, the spin and orbital moments and the elements' shares have a Gaussian smearing of 0.1 eV. The PAW data and the cutoff, of 561 eV, are the defaults of the DFT code."]}, "run_times": {"this_property": ["r²SCAN single point (20 atoms, 180 k-points, spin-polarised): 61 s on 8 vCPUs (Intel Xeon).", "NumPy and SciPy, dipolar sum over the spin density: 9 s on 8 vCPUs (Intel Xeon).", "r²SCAN single point with force-theorem magnetic anisotropy, continued from the converged state, 2 runs (20 atoms, 180 k-points, spin-polarised): 15 min (1,440-point k-mesh for the non-self-consistent bands) and 35 min (4,860-point k-mesh for the non-self-consistent bands) on 8 vCPUs (Intel Xeon).", "Together these used 6.8 vCPU-hours."]}}